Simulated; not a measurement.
{"formula": "GdVO3", "space_group": "Pc", "property": "a calculation that gave no result", "of": {"calculation": "the dielectric response"}, "method": {"name": "the dielectric response, for the crystal as relaxed in r²SCAN+U (U = 1 eV on V)", "program": "dft"}, "notes": ["Perturbation theory here doesn't take r²SCAN+U with spin. So this calculation moves atoms for the vibrations and the Born charges, and takes the electronic permittivity from HSE06, or failing that from PBEsol. It also repeats the whole in PBEsol, for comparison.", "The remaining notes are on the crystal's structure and ground state.", "In our tests on oxides, the gap in r²SCAN with a U missed measured ones by 0.5 eV on average, and was about as often too wide as too narrow.", "r²SCAN+U can choose the wrong magnetic order, or give one to a crystal that really has none.", "With a U, an order of the d orbitals can distort a crystal far more than it really does."], "caution": "The crystal's structure or ground state is in some doubt; see the notes after the results.", "structure": {"cell": {"a": 3.996, "b": 3.893, "c": 7.714, "beta": 90.51}, "sites": [["Gd", "2a", 0, 0.1117, 0], ["V", "2a", 0.4984, 0.4467, 0.2988], ["O", "2a", 0.4934, 0.4716, 0.0525], ["O", "2a", 0.4992, 0.0408, 0.815], ["O", "2a", 0.9974, 0.4175, 0.315]], "relaxed_in": "r²SCAN+U (U = 1 eV on V)", "starting_structure": "a calculated one from the Open Quantum Materials Database"}, "ground_state": {"method": "r²SCAN+U", "program": "dft", "energy_above_hull_meV_per_atom": 196, "magnetic_order": "antiferromagnetic"}, "notes_on_the_results": {"notes": ["It was stopped before it finished.", "The remaining notes are on the crystal's structure and ground state.", "The crystal's structure is within 0.1 Å of space group Pmc2_1.", "The crystal's relaxation began in space group P4mm with 5 atoms in the primitive cell, and didn't keep that symmetry.", "The crystal lies 196 meV per atom above another structure of this formula, one from the Materials Project in space group Pnma."]}, "run_times": {"this_calculation": ["r²SCAN+U finite-difference Γ-point phonons with their ground state, unfinished (20 atoms, 150 k-points, spin-polarised): 5.3 h on 16 vCPUs (Intel Xeon)."]}}